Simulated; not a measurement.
{"formula": "Sc4Ir2PtZn", "space_group": "R-3m", "property": "plasma frequency and Fermi velocity", "method": {"name": "r²SCAN", "program": "The DFT code and BoltzTraP2 26.3.1", "known_error": "In our tests on 28 metals, its plasma frequencies missed the measured ones by 13% in the median and were mostly too high, most of all in the magnets Fe and FeSn, at 1.7 and 2.6 times the measured."}, "notes": ["BoltzTraP2 interpolated the bands from 396 irreducible k-points. The sums over the Fermi surface are at 300 K, without spin–orbit coupling. The plasma frequency is Drude's, unscreened. All electrons are taken to have one mean free path λ, which isn't calculated. Correlations that make electrons heavier are left out."], "structure": {"cell": {"a": 4.595, "c": 22.569}, "sites": [["Sc", "6c", 0, 0, 0.1245], ["Sc", "6c", 0, 0, 0.3744], ["Ir", "6c", 0, 0, 0.2488], ["Pt", "3a", 0, 0, 0], ["Zn", "3b", 0, 0, 0.5]], "relaxed_in": "r²SCAN", "starting_structure": "a calculated one from the Alexandria database"}, "values": {"plasma_frequency_eV": 4.16, "rms_fermi_velocity_1e5_m_per_s": 5.44, "resistivity_times_mean_free_path_1e-16_ohm_m2": 16.0, "lowest_plasma_frequency_eV": 3.93, "highest_plasma_frequency_eV": 4.27, "resistivity_times_mean_free_path_along_best_axis_1e-16_ohm_m2": 15.5, "resistivity_times_mean_free_path_along_worst_axis_1e-16_ohm_m2": 17.2}, "ground_state": {"method": "r²SCAN", "program": "dft", "energy_above_hull_meV_per_atom": 12, "magnetic_order": "none"}, "notes_on_the_results": {"notes": ["The plasma frequency is 4.27 eV in the ab plane and 3.93 along c, with a root mean square of 4.16. On their own k-mesh, these sums have 0.39 states per eV and atom at the Fermi level.", "The resistivity times λ is 15.5 × 10⁻¹⁶ Ω m² in the ab plane and 17.2 along c, with a harmonic mean of 16.0."]}, "run_times": {"this_property": ["r²SCAN single point with band energies, 2 runs (8 atoms, 392 k-points): 14 s (bands at 58 k-points) and 20 s (bands at 144 k-points) on 4 vCPUs (AMD EPYC).", "r²SCAN single point with band energies, 3 runs (8 atoms, 392 k-points): from 13 s to 22 s (both of those: bands at 320 k-points) on 16 vCPUs (AMD EPYC), summing to 52 s.", "BoltzTraP2, band interpolation and Boltzmann transport, 3 runs (8 atoms, 4 bands): from 4 s (396 irreducible k-points) to 5 s (144 irreducible k-points) on 4 vCPUs (AMD EPYC), summing to 14 s.", "Together these used 17 vCPU-minutes."]}}